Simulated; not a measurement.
{"what": "The passage of one Ta atom through monolayer 1H-WSe₂ with one W vacancy.", "series": ["Metals through monolayer 1H-WSe₂ with one W vacancy (the metal changes)", "Ta through openings in monolayer 1H-WSe₂ (the opening changes)", "Ta through sheets with one metal vacancy (the sheet changes)"], "method": "Plane-wave PAW DFT in our DFT code, with a smooth cutoff about 450 eV, Gaussian smearing of 0.01 eV, a dipole correction and a search for lower electronic states at each minimum and top. Structures, and every value that names no other method, are from r²SCAN+rVV10 on Γ alone, at its own lattice constant. The values of HSE06+rVV10, rev-vdW-DF2, RPBE are single points at those structures, and not their own minima or saddles. HSE06's rVV10 has our DFT code's own fitted damping. RPBE has no dispersion. Each value under energies includes the change that r²SCAN+rVV10 gave on a Γ-centred 3×3 k-mesh. The periodic cell is neutral, with one guest, and the sheet free-standing, with no substrate, metal film or field. Energies are static, with no zero-point or thermal terms, and with collinear spin and no spin–orbit coupling.", "search": "The learned potential PET-MAD-S 1.6 proposed the structures: it dropped the atom on up to ten spots of each face (or of one, where they're alike) and put it at 16 random places in the sheet, all within 2.5 Å of the defect's middle. The minima and tops given here were then relaxed in r²SCAN+rVV10, with every atom free and the cell fixed, the tops by a climbing elastic band. The atom was also dropped into the widest channel in r²SCAN+rVV10 itself. The path is the lowest over all those hops, which may be joined through copies by symmetry. Hops that looked far lower than the highest weren't climbed. No path was tried on which the atom stays behind in place of one of the sheet's, so a lower route may exist.", "lab_check": "The barriers are unchecked, as we found no measured one for a metal's passage through a known opening. Against related measurements, mostly on supported sheets or bulk crystals, r²SCAN+rVV10 missed two of our marks. Taking a top under the free atom's energy plus 0.3 eV as passable, it gave 4 of 5 reported outcomes (3 of them inferred with DFT's help), but not the only one that was blocked, Au at bilayer silica. For K on graphene it gave a binding 46% (0.46 eV) stronger, and a height just over 7% lower, than those on graphite, against marks of 25% and 7%. It met our marks on 6 bond lengths in graphene's holes (1.2% off on average; 4 are EXAFS fits of N-doped carbon powders) and on adatoms' sites and magnetism (5 of 6 right, but not Co's site).", "known_errors": "The search can miss a lower path or minimum. A second one, with other random starts and twice the effort, moved 5 of 58 random cases' barriers by over 0.1 eV: one down by 0.4 eV (53%), and four up by 8 to 14%. Another learned potential led DFT to a barrier over 0.1 eV lower in 2 of 27 (by 4 to 5%), and to such a deeper minimum in 1 of 28 (by 7% of its binding). Cells about twice as large moved 10 barriers by 0.05 eV on average (1.5% of their mean, but 45% of the smallest), and their binding energies by up to 7%, though the cases that depend most on the k-mesh weren't among them. In 4 cases VASP, on the same structures, differed by up to 0.02 eV in the barrier (at most 8%) and up to 0.13 eV in the binding energy (29% of that one).", "definitions": "A minimum counts if the guest has pulled none of the sheet's atoms from its place and lies within 3.3 Å of the defect's axis, or else only where no other was found. A landing is the lowest such one that an atom dropped from that side relaxed into, which can lie within the sheet, or at which the proposed paths stopped at over 2.2 Å from the middle on that side, if the way from there has the same top. A barrier is the path's top over that landing, so it leaves out the energy to get away again afterwards. The binding energy is the free atom's and the empty sheet's, less that of the deepest minimum that counts, which needn't lie on the path. A height is over the sheet's middle plane, as that lies about the atom. The solid metal is bcc Ta.", "empty_sheet": {"cell": "W26Se54", "unstrained_lattice_constant_A": 3.299, "faces_are_alike": false, "widest_straight_channel_radius_to_the_nuclei_A": 1.87, "cell_moment_muB": {"r²SCAN+rVV10": 0.0, "HSE06+rVV10": 0.0, "rev-vdW-DF2": 0.0, "RPBE": 0.0}, "highest_filled_and_lowest_empty_level_from_the_upper_vacuum_eV": {"r²SCAN+rVV10": [-5.15, -4.73], "HSE06+rVV10": [-5.41, -4.64]}, "about": "This is the lowest form that was found from starts near the plain cut. One whose atoms have hopped to other sites could be lower.", "largest_move_as_the_opening_relaxed_A": 0.28}, "free_atom_moment_muB": {"r²SCAN+rVV10": 3.0, "HSE06+rVV10": 3.0, "rev-vdW-DF2": 3.0, "RPBE": 3.0}, "outcome": "From above the atom relaxes as far as it does from below, so no barrier was found on the way in. What holds it back is the depth of its minimum. In r²SCAN+rVV10 the opening holds the atom 12.6 eV more tightly than the perfect sheet does, so getting away costs more than passing.", "energies": {"barrier_from_above_eV": {"r²SCAN+rVV10": 0.0}, "barrier_from_below_eV": {"r²SCAN+rVV10": 0.0}, "binding_energy_eV": {"r²SCAN+rVV10": 14.54, "HSE06+rVV10": 15.2, "rev-vdW-DF2": 14.05, "RPBE": 13.11}, "deepest_minimum_over_the_solid_metal_eV": {"r²SCAN+rVV10": -6.23}, "deepest_minimum_over_an_adatom_on_the_perfect_sheet_eV": {"r²SCAN+rVV10": -12.55, "HSE06+rVV10": -13.35, "rev-vdW-DF2": -12.23, "RPBE": -11.92}}, "agreement": {"binding_energy": "The 4 functionals span 2.09 eV (14% of r²SCAN+rVV10's value), and agree on the sign."}, "landing_from_above": {"height_A": 0.0, "nearest_neighbours_A": {"Se": [2.56, 2.56, 2.57, 2.57, 2.57, 2.57], "W": [3.29, 3.29, 3.32, 3.32, 3.35, 3.35]}, "guest_hirshfeld_moment_muB": 0.06, "guest_bader_charge_e": 1.64, "largest_move_of_a_sheet_atom_A": 0.32, "cell_moment_muB": {"r²SCAN+rVV10": 1.0, "HSE06+rVV10": 1.0, "rev-vdW-DF2": 1.0, "RPBE": 1.0}, "about_the_moments": "On the finer k-mesh r²SCAN+rVV10 gives the cell 0.56 μB, so these moments, and the splitting of any levels, come partly from the coarser one.", "highest_filled_and_lowest_empty_level_from_the_upper_vacuum_eV": {"r²SCAN+rVV10": [-5.33, -5.22], "HSE06+rVV10": [-5.55, -5.27]}}, "landing_from_below": {"height_A": 0.0, "nearest_neighbours_A": {"Se": [2.56, 2.56, 2.57, 2.57, 2.57, 2.57], "W": [3.29, 3.29, 3.32, 3.32, 3.36, 3.36]}, "guest_hirshfeld_moment_muB": 0.06, "guest_bader_charge_e": 1.64, "largest_move_of_a_sheet_atom_A": 0.3, "cell_moment_muB": {"r²SCAN+rVV10": 1.0, "HSE06+rVV10": 1.0, "rev-vdW-DF2": 1.0, "RPBE": 1.0}, "about_the_moments": "On the finer k-mesh r²SCAN+rVV10 gives the cell 0.56 μB, so these moments, and the splitting of any levels, come partly from the coarser one.", "highest_filled_and_lowest_empty_level_from_the_upper_vacuum_eV": {"r²SCAN+rVV10": [-5.33, -5.22], "HSE06+rVV10": [-5.55, -5.27]}}, "structures": {"about": "Cartesian positions in Å, from r²SCAN+rVV10, of the guest and of 24 of the sheet's atoms about its way.", "cell": [[14.846, 8.572, 0.0], [-14.846, 8.572, 0.0], [0.0, 0.0, 17.0]], "empty": ["W 3.34 -0.06 0.00", "Se 5.00 -0.96 -1.69", "Se -3.28 1.87 1.69", "Se -3.23 1.89 -1.60", "Se 1.62 -0.92 1.52", "Se 1.77 -1.02 -1.77", "W -1.61 2.90 0.11", "Se 0.00 2.09 1.87", "Se 0.00 1.78 -1.42", "Se -1.64 4.77 -1.61", "W 1.61 2.90 0.11", "Se 3.28 1.87 1.69", "Se 3.23 1.90 -1.60", "Se 1.64 4.77 -1.61", "W -1.73 -2.85 -0.11", "Se 0.00 -3.72 1.54", "Se 0.00 -3.79 -1.74", "W 1.73 -2.85 -0.12", "Se 3.31 -3.81 1.62", "Se -3.31 -3.81 1.62", "Se -4.99 -0.96 -1.69", "W -3.34 -0.06 0.00", "Se -1.63 -0.92 1.52", "Se -1.76 -1.02 -1.76"], "landing_from_above": ["Ta 0.00 0.02 0.00", "W 3.32 0.00 0.00", "Se 4.96 -0.95 -1.67", "Se -3.30 1.91 1.67", "Se -3.30 1.91 -1.67", "Se 1.68 -0.97 1.68", "Se 1.68 -0.97 -1.68", "W -1.66 2.86 0.00", "Se 0.00 1.94 1.69", "Se 0.00 1.94 -1.69", "Se -1.65 4.77 -1.66", "W 1.66 2.86 0.00", "Se 3.30 1.91 1.67", "Se 3.30 1.91 -1.67", "Se 1.65 4.77 -1.66", "W -1.68 -2.88 0.00", "Se 0.00 -3.80 1.66", "Se 0.00 -3.80 -1.66", "W 1.68 -2.88 0.00", "Se 3.31 -3.82 1.68", "Se -3.31 -3.82 1.68", "Se -4.96 -0.95 -1.67", "W -3.32 0.01 0.00", "Se -1.68 -0.97 1.68", "Se -1.68 -0.97 -1.68"], "landing_from_below": ["Ta 0.02 -0.01 0.00", "W 3.31 0.01 0.00", "Se 4.96 -0.95 -1.66", "Se -3.29 1.90 1.66", "Se -3.29 1.90 -1.66", "Se 1.68 -0.97 1.69", "Se 1.68 -0.97 -1.69", "W -1.65 2.90 0.00", "Se 0.00 1.94 1.68", "Se 0.00 1.94 -1.68", "Se -1.65 4.78 -1.68", "W 1.66 2.87 0.00", "Se 3.30 1.91 1.67", "Se 3.30 1.91 -1.67", "Se 1.65 4.77 -1.67", "W -1.65 -2.87 0.00", "Se 0.00 -3.81 1.67", "Se 0.00 -3.81 -1.67", "W 1.65 -2.87 0.00", "Se 3.30 -3.82 1.66", "Se -3.30 -3.82 1.67", "Se -4.97 -0.96 -1.68", "W -3.34 -0.02 0.00", "Se -1.68 -0.97 1.68", "Se -1.68 -0.97 -1.68"]}, "run_times": ["relaxation with r²SCAN+rVV10 in our DFT code (3 atoms): 8 s on 8 vCPUs (AMD EPYC).", "starting structures, relaxed by the learned potential PET-MAD-S 1.6 (80 atoms): 45 s on 4 vCPUs (AMD EPYC).", "r²SCAN+rVV10 relaxations in our DFT code, with searches for lower electronic states, 27 runs (80 to 81 atoms): 159 to 1,409 s each on 16 vCPUs (AMD EPYC, AMD EPYC 9755, Intel Xeon).", "a search for resting places and paths, by the learned potential PET-MAD-S 1.6 (81 atoms): 216 s on 8 vCPUs (AMD EPYC).", "single points in our DFT code, with searches for lower electronic states, by r²SCAN+rVV10, rev-vdW-DF2, RPBE, 4 runs (1 to 81 atoms): 84 to 1,453 s each on 16 vCPUs (AMD EPYC, Intel Xeon).", "HSE06+rVV10 single point in our DFT code, started from r²SCAN+rVV10's, with searches for lower electronic states, 4 runs (1 to 81 atoms): 16 to 51 s each on one H200.", "r²SCAN+rVV10 relaxation of the solid metal in our DFT code (1 atoms): 20 s on 8 vCPUs (AMD EPYC)."]}